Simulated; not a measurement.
{"material": "amorphous SiO₂/largely crystalline HfO₂ with an oxide layer of 75% Ta and 25% Mg", "family": "dipole layers between amorphous silica and largely crystalline hafnia", "design": {"dopant": "Mg", "codopant": "Ta", "share": 75}, "added_cations_1e14_per_cm2": {"Mg": 1.81, "Ta": 5.44}, "method": "Learned potentials made this structure. NEP89 quenched the two films, and PET-MAD relaxed them, and then, with every mass set to 25 u, melted the middle of the stack at 5000 K, held it at 3200 K for 4.5 ps, cooled it to 1400 K in 9 ps and then to 100 K, and relaxed it. r²SCAN at 500 eV (PAW, Γ point, dipole correction) then relaxed it for up to 12 steps, towards 0.12 eV/Å. Atoms tagged 0 stayed where the potentials put them, and those tagged 2 moved as one body. The undoped stacks' and crystalline oxides' values were calculated beforehand in the DFT code, with the same PAW files. A threshold shift is the vacuum step of a blank, which is the same stack with a layer of HfO₂, less this stack's.", "check_against_measurements": "This method missed its check: for six elements, differences between mean shifts were 0.32 V off, where 0.25 was allowed and predicting no change gives 0.44. That supports a large change's direction, and not its size. The other quantities are unchecked.", "limits": "There is no silicon channel, gate metal or fixed charge, and the layer was put at the interface by hand. The potentials have no explicit long-range electrostatics. PET-MAD's energies favour large dipoles more than r²SCAN's do, so it probably exaggerates differences between layers. The slab's free faces can set its gap. The melt's height is fixed by an assumed volume for each oxide, which the added thickness mostly repeats.", "note": "This is one small glass. Its step scatters from glass to glass by 0.6 to 1.2 V, depending on the layer, so only the mean of many is a prediction. A state's shares are as the DFT code divides it among the atoms, and another division would give other shares.", "zero_of_the_shifts": "The blank only adds HfO₂ to HfO₂, which should shift nothing, yet its vacuum step lies 0.26 ± 0.05 V from that of the stack with no layer, for an unknown cause. So the zero of these shifts is unsure by about that much, and those from the blank were mostly more negative than the measured ones. This layer's mean shift is negative from the blank and positive from the stack with no layer, so the calculation doesn't show which way it moves a threshold.", "threshold_shift_of_all_cells_V": {"mean": -0.148, "standard_error": 0.067, "cells": 127, "mean_from_the_stack_with_no_layer": 0.116}, "r2SCAN": {"vacuum_step_hafnia_less_silica_eV": -0.203, "slab_gap_eV": 3.895, "highest_filled_state_shares": {"O": 0.96, "Si": 0.0, "Hf": 0.04, "Ta": 0.0, "Mg": 0.0}, "lowest_empty_state_shares": {"O": 0.36, "Si": 0.01, "Hf": 0.14, "Ta": 0.49, "Mg": 0.01}, "threshold_shift_V": -1.424, "largest_force_left_eV_per_angstrom": 0.594, "dopants": {"Mg": {"effective_coordination_number": 4.1, "oxygen_bond_angstrom": 1.968, "share_of_its_oxygens_on_Si": 0.38, "share_of_its_oxygens_on_Hf": 0.5}, "Ta": {"effective_coordination_number": 4.95, "oxygen_bond_angstrom": 1.924, "share_of_its_oxygens_on_Si": 0.19, "share_of_its_oxygens_on_Hf": 0.65}}, "Si_O_Si_bridges": 43, "oxygens_on_one_Si": 10, "O_O_bonds": 0}, "structure_from_the_learned_potentials": {"cell_angstrom": [10.5, 10.5, 30.0], "elements": "O O O Si O Si Si Si O O O O O O Si O Si Si O O O O O O Si O Si O O Si Si Si O Si O O O Si Si O O O O O O O O Si O O O Si O Si O O O O O O Si O Si O Si O Si O Si O Si O O O O O O O Hf O O O O O O Hf Hf Hf O Hf O Hf O O Hf O O O O O O O O O O Hf O O Hf O O O O Hf O Hf Hf O O O O Hf O Hf O O Hf O O O Hf Hf O O Hf Hf Hf Hf O Hf Hf O O Hf O O Ta O O Ta O Mg O O O O Mg O Ta O O O O O Ta O O Ta Ta", "tags": "1010001111111110011110001100010101011111001110111010111000000010011100001121121121221222111112221212112112221122111122222121122111112122222122211111111111111111111111111", "positions_angstrom": [[6.224, 7.254, 11.718], [4.009, 0.845, 6.078], [3.728, 0.352, 13.194], [4.506, 9.771, 6.193], [3.148, 3.468, 6.546], [2.521, 4.906, 7.142], [3.704, 4.985, 10.062], [8.865, 1.958, 10.12], [6.264, 0.416, 12.656], [9.881, 5.532, 11.046], [1.29, 0.322, 12.398], [1.006, 7.204, 12.272], [1.543, 7.909, 9.787], [3.887, 7.262, 13.636], [5.202, 0.25, 13.879], [4.399, 2.02, 8.438], [7.486, 9.611, 6.385], [4.096, 2.069, 10.038], [2.989, 8.868, 11.64], [3.16, 0.849, 10.612], [9.014, 6.983, 13.112], [7.993, 0.663, 6.243], [10.472, 0.589, 6.628], [8.596, 8.468, 5.97], [6.405, 0.588, 11.058], [7.66, 5.959, 9.928], [9.773, 7.464, 6.526], [3.448, 8.718, 5.482], [9.188, 4.302, 8.656], [2.848, 10.448, 11.916], [3.411, 1.947, 7.141], [8.754, 4.813, 10.113], [0.634, 7.739, 5.637], [0.51, 1.796, 12.223], [2.069, 1.305, 7.799], [9.471, 9.289, 14.243], [3.025, 6.144, 10.971], [9.954, 6.987, 11.795], [2.207, 7.508, 11.206], [8.273, 3.375, 10.7], [2.666, 6.396, 6.434], [0.243, 10.16, 9.023], [7.97, 0.781, 10.747], [3.356, 3.45, 10.456], [1.495, 2.982, 12.632], [9.349, 5.873, 6.453], [5.851, 9.857, 10.139], [8.976, 7.843, 14.534], [9.652, 8.199, 10.702], [8.902, 1.745, 8.522], [5.556, 1.922, 10.703], [9.834, 4.478, 7.167], [5.284, 5.14, 10.32], [9.414, 2.706, 14.629], [10.362, 1.884, 10.771], [1.863, 9.152, 7.322], [10.144, 7.732, 8.103], [6.03, 9.548, 5.612], [9.42, 3.087, 6.362], [0.948, 4.583, 7.316], [9.185, 1.55, 6.921], [3.348, 5.159, 8.499], [6.195, 6.468, 10.32], [7.209, 9.273, 7.947], [2.166, 7.961, 6.208], [1.458, 0.09, 15.814], [0.105, 8.55, 9.411], [9.926, 1.598, 13.474], [1.078, 0.036, 7.684], [4.611, 9.432, 7.791], [5.838, 8.989, 8.745], [5.655, 7.423, 9.134], [0.299, 4.432, 20.799], [9.858, 2.066, 16.045], [1.684, 4.286, 24.466], [5.567, 3.235, 16.469], [0.489, 0.81, 20.81], [4.123, 0.777, 24.516], [5.833, 7.288, 13.624], [0.1, 0.305, 18.085], [1.719, 2.54, 22.509], [3.182, 0.93, 20.667], [1.683, 0.786, 24.462], [6.936, 7.781, 24.466], [2.143, 6.119, 18.517], [5.561, 4.28, 22.992], [0.312, 4.283, 22.99], [8.229, 6.03, 24.09], [2.822, 4.289, 20.247], [6.302, 2.443, 19.929], [8.089, 3.009, 19.376], [1.772, 6.272, 20.49], [9.663, 7.141, 15.834], [4.126, 4.279, 24.516], [5.56, 0.779, 22.993], [9.374, 0.782, 24.518], [5.25, 1.216, 15.156], [1.721, 9.531, 22.508], [8.544, 9.753, 19.904], [9.376, 4.281, 24.516], [10.096, 5.271, 17.653], [0.422, 7.774, 20.824], [9.692, 2.534, 22.7], [4.703, 9.414, 19.483], [3.651, 5.038, 16.583], [8.227, 9.529, 24.092], [9.697, 9.534, 22.702], [4.444, 2.529, 22.703], [6.658, 9.542, 20.156], [3.183, 7.597, 20.904], [6.971, 6.032, 22.507], [9.695, 6.032, 22.697], [7.555, 5.32, 16.63], [6.611, 5.956, 20.358], [10.185, 7.941, 18.194], [3.879, 4.768, 18.514], [8.226, 2.531, 24.093], [4.446, 9.528, 22.7], [6.972, 9.526, 22.509], [6.935, 4.283, 24.463], [1.685, 7.78, 24.46], [5.965, 8.683, 16.413], [1.722, 6.028, 22.504], [0.9, 6.759, 17.036], [0.819, 2.802, 18.651], [4.446, 6.029, 22.7], [0.31, 0.785, 22.993], [4.668, 2.879, 18.734], [6.105, 7.781, 20.913], [5.803, 4.202, 20.871], [10.447, 9.583, 19.688], [1.901, 2.386, 20.435], [9.377, 7.779, 24.512], [5.98, 0.763, 20.921], [0.313, 7.78, 22.988], [5.564, 7.778, 22.993], [2.977, 6.028, 24.088], [2.976, 2.531, 24.091], [4.126, 7.778, 24.516], [9.728, 4.054, 19.173], [2.977, 9.528, 24.09], [6.969, 2.53, 22.51], [6.933, 0.78, 24.463], [8.523, 6.833, 17.65], [8.365, 5.85, 19.452], [7.822, 2.957, 14.636], [0.977, 1.511, 16.997], [10.131, 4.088, 14.267], [2.937, 1.326, 17.559], [6.696, 4.241, 15.445], [1.86, 2.852, 15.627], [0.41, 10.39, 14.245], [1.401, 5.754, 15.271], [4.578, 9.978, 16.897], [5.557, 9.26, 14.402], [2.445, 7.817, 16.238], [2.663, 9.608, 17.093], [6.246, 0.992, 18.266], [1.616, 4.029, 14.288], [5.353, 5.947, 18.852], [7.406, 7.777, 15.023], [6.05, 5.322, 14.091], [3.271, 4.798, 13.937], [5.057, 7.092, 15.94], [3.341, 6.338, 15.219], [7.126, 8.266, 18.014], [2.041, 9.328, 19.04], [3.205, 9.478, 20.478], [4.837, 1.487, 17.134]]}, "structure_after_r2SCAN": {"cell_angstrom": [10.5, 10.5, 30.0], "elements": "O O O Si O Si Si Si O O O O O O Si O Si Si O O O O O O Si O Si O O Si Si Si O Si O O O Si Si O O O O O O O O Si O O O Si O Si O O O O O O Si O Si O Si O Si O Si O Si O O O O O O O Hf O O O O O O Hf Hf Hf O Hf O Hf O O Hf O O O O O O O O O O Hf O O Hf O O O O Hf O Hf Hf O O O O Hf O Hf O O Hf O O O Hf Hf O O Hf Hf Hf Hf O Hf Hf O O Hf O O Ta O O Ta O Mg O O O O Mg O Ta O O O O O Ta O O Ta Ta", "tags": "1010001111111110011110001100010101011111001110111010111000000010011100001121121121221222111112221212112112221122111122222121122111112122222122211111111111111111111111111", "positions_angstrom": [[6.305, 7.212, 11.748], [4.009, 0.845, 6.078], [3.89, -0.016, 13.121], [4.506, 9.771, 6.193], [3.148, 3.468, 6.546], [2.521, 4.906, 7.142], [3.638, 4.91, 10.073], [8.938, 1.917, 10.12], [6.399, 0.24, 12.602], [9.873, 5.575, 11.012], [1.386, -0.051, 12.195], [0.935, 7.312, 12.271], [1.488, 7.868, 9.768], [4.082, 7.036, 13.436], [5.372, -0.043, 13.815], [4.399, 2.02, 8.438], [7.486, 9.611, 6.385], [4.151, 1.998, 10.047], [3.161, 8.641, 11.477], [3.284, 0.713, 10.583], [8.878, 7.011, 13.033], [7.993, 0.663, 6.243], [10.472, 0.589, 6.628], [8.596, 8.468, 5.97], [6.475, 0.544, 11.031], [7.588, 5.848, 9.917], [9.773, 7.464, 6.526], [3.448, 8.718, 5.482], [9.188, 4.302, 8.656], [3.001, 10.205, 11.818], [3.411, 1.947, 7.141], [8.757, 4.79, 10.119], [0.634, 7.739, 5.637], [0.609, 1.434, 12.112], [2.069, 1.305, 7.799], [9.586, 8.99, 14.624], [2.762, 5.936, 10.964], [9.892, 7.026, 11.762], [2.158, 7.406, 11.164], [8.395, 3.333, 10.742], [2.666, 6.396, 6.434], [0.243, 10.16, 9.023], [8.033, 0.738, 10.712], [3.366, 3.356, 10.436], [1.691, 2.492, 12.582], [9.349, 5.873, 6.453], [5.864, 9.852, 10.117], [9.004, 7.544, 14.61], [9.59, 8.238, 10.676], [8.902, 1.745, 8.522], [5.616, 1.89, 10.721], [9.834, 4.478, 7.167], [5.18, 5.195, 10.394], [9.435, 2.266, 14.44], [10.456, 1.754, 10.693], [1.863, 9.152, 7.322], [10.144, 7.732, 8.103], [6.03, 9.548, 5.612], [9.42, 3.087, 6.362], [0.948, 4.583, 7.316], [9.185, 1.55, 6.921], [3.348, 5.159, 8.499], [6.169, 6.464, 10.344], [7.209, 9.273, 7.947], [2.166, 7.961, 6.208], [1.732, -0.083, 15.401], [0.077, 8.558, 9.407], [9.971, 1.15, 13.283], [1.078, 0.036, 7.684], [4.611, 9.432, 7.791], [5.838, 8.989, 8.745], [5.655, 7.423, 9.134], [0.48, 3.8, 20.449], [9.909, 1.607, 15.843], [1.95, 3.442, 24.087], [5.211, 2.914, 16.416], [0.776, 0.003, 20.426], [4.389, -0.068, 24.137], [6.002, 7.049, 13.699], [0.607, -0.512, 17.651], [1.985, 1.695, 22.13], [3.464, -0.011, 20.301], [1.949, -0.059, 24.083], [7.201, 6.936, 24.088], [2.206, 5.264, 18.134], [5.826, 3.436, 22.614], [0.578, 3.438, 22.611], [8.494, 5.185, 23.711], [3.0, 3.421, 19.77], [6.612, 1.615, 19.708], [8.304, 2.254, 19.022], [2.029, 5.407, 20.125], [9.723, 6.447, 15.551], [4.391, 3.434, 24.138], [5.826, -0.066, 22.615], [9.639, -0.063, 24.139], [5.4, 1.064, 14.988], [1.987, 8.686, 22.129], [8.831, 9.209, 19.587], [9.642, 3.436, 24.137], [10.126, 4.624, 17.292], [0.676, 6.943, 20.426], [9.958, 1.689, 22.321], [5.061, 8.548, 18.776], [3.798, 4.846, 16.216], [8.493, 8.684, 23.713], [9.963, 8.69, 22.324], [4.71, 1.684, 22.324], [6.998, 8.669, 19.822], [3.469, 6.763, 20.497], [7.236, 5.187, 22.128], [9.961, 5.187, 22.318], [7.464, 4.576, 16.419], [6.698, 5.154, 19.996], [10.195, 7.287, 17.896], [4.004, 3.911, 17.984], [8.492, 1.686, 23.714], [4.711, 8.683, 22.321], [7.237, 8.681, 22.13], [7.201, 3.438, 24.084], [1.951, 6.935, 24.081], [5.914, 8.433, 16.595], [1.987, 5.183, 22.125], [0.953, 6.125, 16.815], [0.762, 2.09, 18.426], [4.711, 5.184, 22.321], [0.575, -0.06, 22.614], [5.006, 2.084, 18.62], [6.249, 6.977, 20.568], [6.097, 3.358, 20.557], [10.71, 8.78, 19.372], [2.202, 1.468, 19.959], [9.643, 6.934, 24.134], [6.162, -0.151, 20.508], [0.578, 6.936, 22.609], [5.829, 6.934, 22.614], [3.242, 5.184, 23.71], [3.241, 1.686, 23.712], [4.391, 6.934, 24.138], [9.826, 3.464, 18.883], [3.242, 8.683, 23.712], [7.235, 1.685, 22.131], [7.198, -0.065, 24.084], [8.524, 6.177, 17.246], [8.415, 5.161, 19.077], [7.833, 2.52, 14.426], [1.061, 1.079, 16.737], [10.24, 3.598, 14.066], [2.949, 1.084, 17.638], [6.514, 3.656, 15.214], [2.01, 2.582, 15.629], [0.535, 9.93, 14.018], [1.432, 5.379, 14.946], [4.297, 9.66, 16.488], [5.889, 9.052, 14.444], [2.295, 7.411, 15.952], [2.42, 9.148, 16.799], [6.412, 0.173, 17.711], [1.729, 3.628, 14.175], [5.321, 5.134, 18.593], [7.496, 7.391, 15.296], [6.115, 4.999, 14.028], [3.299, 4.496, 13.657], [5.028, 6.959, 15.786], [3.362, 6.086, 14.939], [7.276, 7.618, 17.953], [2.314, 8.471, 18.708], [3.634, 8.586, 19.979], [4.87, 0.953, 16.961]]}, "run_times": ["melt and quench of 2 cells with the learned potential PET-MAD, 64 runs (169 atoms): 2,224 to 4,476 s each on 4 vCPUs (AMD EPYC, Intel Xeon).", "r²SCAN relaxation, 128 runs (169 atoms): 119 to 1,225 s each on 16 vCPUs (AMD EPYC, Intel Xeon).", "HSE06 single point, 4 runs (169 atoms): 440 to 830 s each on 16 vCPUs (AMD EPYC, Intel Xeon)."]}